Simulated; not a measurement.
{"formula": "BiAuO2", "space_group": "P2_1/m", "property": "relaxed structure and formation energy", "method": {"name": "r²SCAN+rVV10", "program": "dft", "known_error": "On layered crystals in our tests, it missed measured formation enthalpies by 0.08 eV per atom and volumes by 1.9% on average. Its competing phases and elements may have used any of our builds. Put on one zero, their energies agreed within 0.13 meV per atom in nine of ten, but about one magnetic run in fifty ended in another state."}, "notes": ["A learned potential took the relaxation's first steps, and DFT finished it. No distortion of lower symmetry was looked for, except any that an order of spins or orbitals brings, so the crystal may be unstable against one.", "The values with spin–orbit coupling rest on a further run, with no atom moved. All the others leave it out. In our tests on four compounds of Pb, formation energies lay 0.12 eV per atom below measured enthalpies on average without the coupling, and 0.03 below with it.", "The hull is built from a list of measured and predicted phases of these elements, in the same method. Most of those were relaxed by a learned potential and then loosely by DFT, which in a few left the potential's cell as it was.", "In our tests the cohesive energies of 22 transition metals missed by 0.4 eV per atom on average, and a compound carries its elements' errors in proportion.", "Without spin–orbit coupling, which lowers free atoms of Tl, Pb, Bi and Po, the cohesive energy is too high.", "A label such as O1 counts that element's sites, in the structure's order.", "The formation energy is relative to rhombohedral Bi, fcc Au and O₂ molecules.", "The relaxed crystal is itself among the listed phases, one from the Materials Project.", "In our tests on compounds of Rh, Ir, Pd, Pt or Au with oxygen or a halogen, the gap in r²SCAN+rVV10 was typically 30 to 50% narrower than HSE06's, which may itself be too wide.", "With spin–orbit coupling a gap in r²SCAN+rVV10 is usually too narrow, so it needn't be nearer the real one than the gap without."], "caution": "Some of these results are doubtful; see the notes after them.", "values": {"formation_energy_eV_per_atom": -0.844, "energy_above_hull_meV_per_atom": 70, "cohesive_energy_eV_per_atom": 3.86, "band_gap_eV": 1.17, "gap_is_direct": false, "least_direct_gap_eV": 1.74, "density_g_per_cm3": 10.63, "volume_Å3_per_atom": 17.1, "magnetic_order": "none", "formation_energy_with_spin_orbit_eV_per_atom": -0.726, "band_gap_with_spin_orbit_eV": 0.94, "least_direct_gap_with_spin_orbit_eV": 1.52, "dimensions_of_bonding": 3, "is_polar": false, "nearest_neighbours_Å": {"Au–O": 2.02, "Bi–O": 2.19}, "neighbours": {"Bi": "6 O at 2.19 to 2.69 Å", "Au": "2 O at 2.02 Å (177° apart) and 2 Au at 2.96 Å", "O1": "1 Au at 2.02 Å and 3 Bi (2 at 2.26 and 1 at 2.69 Å)", "O2": "1 Au at 2.02 Å and 3 Bi (1 at 2.19 and 2 at 2.45 Å)"}, "shortest_distances_of_other_pairs_Å": {"Bi–Au": 3.36, "Bi–Bi": 3.59}, "lowest_mixture_of_other_formulas": [{"formula": "Bi4Au2O9", "space_group": "Pbca", "share_of_atoms": 0.625, "formation_energy_eV_per_atom": -1.014, "structure_is_from": "the Materials Project"}, {"formula": "Bi2O3", "space_group": "P2_1/c", "share_of_atoms": 0.208, "formation_energy_eV_per_atom": -1.346, "structure_is_from": "the Materials Project"}, {"formula": "Au", "share_of_atoms": 0.167}], "energy_above_that_mixture_meV_per_atom": 70}, "structure": {"cell": {"a": 6.397, "b": 3.587, "c": 6.65, "beta": 116.28}, "sites": [["Bi", "2e", 0.0769, 0.25, 0.2702], ["Au", "2e", 0.469, 0.25, 0.8116], ["O", "2e", 0.1179, 0.25, 0.6902], ["O", "2e", 0.8171, 0.25, 0.9183]], "relaxed_in": "r²SCAN+rVV10", "before_relaxation": {"source": "a calculated one from the Materials Project", "space_group": "P2_1/m", "cell": {"a": 6.551, "b": 3.684, "c": 6.701, "beta": 115.78}, "sites": [["Bi", "2e", 0.0636, 0.25, 0.2655], ["Au", "2e", 0.4722, 0.25, 0.8066], ["O", "2e", 0.1259, 0.25, 0.6889], ["O", "2e", 0.8158, 0.25, 0.9073]]}}, "notes_on_the_results": {"notes": ["Through its 6 O, Bi shares edges with 6 Bi. That count leaves out Au.", "The strongest bonds, judged by their lengths, form a three-dimensional network, which would be layers without the Bi–O bonds of 2.69 Å or more.", "Learned potentials relaxed some other structures of this formula and put them higher, and DFT didn't calculate them, so one may still be lower. The nearest is in space group Immm, and is estimated to lie about 30 meV per atom higher.", "No moments survive from a start with parallel spins.", "The band gap is indirect, from a point near k = (0.5, 0.37, −0.5) to the zone-boundary point k = (0.5, 0, 0). The least direct gap lies at a point near k = (0, 0.4, 0.5). Here k is in the reciprocal axes of the conventional cell."]}, "run_times": {"relaxation_and_ground_state": ["The learned potential PET-MAD, first guess at the structure, which DFT may not use (8 atoms): 17 s on 4 vCPUs (Intel Xeon).", "r²SCAN+rVV10 single point (8 atoms, 64 k-points, spin-polarised): 9 s on 16 vCPUs (AMD EPYC).", "r²SCAN+rVV10 single point (8 atoms, 48 k-points): 5 s on 4 vCPUs (Intel Xeon 6975P-C).", "r²SCAN+rVV10 relaxation, 2 runs (8 atoms): 10 s (288 k-points, 2 steps) and 18 s (64 k-points, 9 steps) on 4 vCPUs.", "r²SCAN+rVV10 single point with band energies, 3 runs (8 atoms, 64 k-points): from 5 s (bands at 41 k-points) to 16 s (bands at 9 k-points) on 4 vCPUs, summing to 32 s.", "r²SCAN+rVV10+SOC single point with band energies (8 atoms, 48 k-points, bands at 15 k-points): 72 s on 4 vCPUs (AMD EPYC 7571).", "r²SCAN+rVV10+SOC single point with band energies (8 atoms, 48 k-points, with a search for the band edges over many further k-points): 12 s on 16 vCPUs (AMD EPYC).", "Together these used 16 vCPU-minutes."]}}